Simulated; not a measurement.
{"formula": "FeAuSb6", "space_group": "C2/m", "property": "electric field gradients and quadrupole couplings", "method": {"name": "r²SCAN+rVV10", "program": "dft", "known_error": "These runs use the DFT code's usual PAW data, as the ground state did."}, "notes": ["The gradients are for atoms at rest. Vzz is the tensor's principal value of largest size. A coupling is the size of eQVzz/h, for the isotope's tabulated quadrupole moment Q (Stone, IAEA, INDC(NDS)-0833, 2021). A site's number counts its element's sites in the structure's order.", "Spin–orbit coupling is left out, which can move the gradients at and beside Au and Sb. In our tests it moved some heavy elements' by next to nothing, and Bi's in Bi₂Se₃ by over half.", "The gradients are those of the magnetic state, whose order, uneven filling of the orbitals or slight distortion can give a site a gradient or an asymmetry that the structure's symmetry forbids. Where it makes a site's atoms differ, the largest is given. An NQR line leaves out the hyperfine field of that order, which would split it.", "The remaining notes are on the crystal's structure and ground state.", "r²SCAN puts the magnetic metals Cr, Fe and Co too low in energy beside many of their compounds, so one that has been made can seem unstable, most of all where that element is among its competing phases.", "r²SCAN+rVV10 can give a metal moments that are too large, or that the real one lacks, and can choose the wrong order."], "caution": "Some of these results are doubtful; see the notes after them.", "structure": {"cell": {"a": 13.159, "b": 9.282, "c": 9.353, "beta": 134.4}, "sites": [["Fe", "4e", 0.25, 0.25, 0], ["Au", "4f", 0.25, 0.25, 0.5], ["Sb", "4i", 0.1421, 0, 0.2915], ["Sb", "4i", 0.1766, 0, 0.0185], ["Sb", "8j", 0.0156, 0.3449, 0.8577], ["Sb", "8j", 0.1533, 0.1599, 0.6694]], "relaxed_in": "r²SCAN+rVV10", "starting_structure": "a calculated one from the Alexandria database"}, "values": {"sites": {"Fe": {"Vzz_1e21_V_per_m2": -1.34, "asymmetry": 0.97}, "Au": {"Vzz_1e21_V_per_m2": 2.77, "asymmetry": 0.16, "Vzz_axis": "towards a neighbouring Sb", "isotope": "197Au", "quadrupole_coupling_size_MHz": 36.6, "highest_NQR_line_MHz": 18.4}, "Sb1": {"Vzz_1e21_V_per_m2": 4.73, "asymmetry": 0.89, "isotope": "121Sb", "quadrupole_coupling_size_MHz": 62.1, "highest_NQR_line_MHz": 16.7}, "Sb2": {"Vzz_1e21_V_per_m2": -29.6, "asymmetry": 0.51, "isotope": "121Sb", "quadrupole_coupling_size_MHz": 389, "highest_NQR_line_MHz": 111}, "Sb3": {"Vzz_1e21_V_per_m2": -19.0, "asymmetry": 0.17, "isotope": "121Sb", "quadrupole_coupling_size_MHz": 250, "highest_NQR_line_MHz": 74.6}, "Sb4": {"Vzz_1e21_V_per_m2": -17.4, "asymmetry": 0.28, "isotope": "121Sb", "quadrupole_coupling_size_MHz": 228, "highest_NQR_line_MHz": 67.5}}}, "ground_state": {"method": "r²SCAN+rVV10", "program": "dft", "energy_above_hull_meV_per_atom": 42, "magnetic_order": "ferromagnetic"}, "notes_on_the_results": {"notes": ["By Löwdin's projections in the DFT code, Au's d orbitals hold 9.53 electrons, and dxy + dx²−y² − (dxz + dyz)/2 − dz² is −0.01, with z along the axis of Vzz. These counts move charge from anions to cations, so they compare only between sites with like neighbours, and to about 0.03 electron. A positive imbalance makes Vzz more positive, but uneven p orbitals, which aren't counted, often outweigh it.", "The gradient at Au is less sure than the known error says. Those of linear gold(I) were 11 to 38% too small, and those of square-planar gold(III) up to 1.9 mm/s off, most of all where the measured one is near zero.", "At Fe, Sb1, Sb2, Sb3 and Sb4, a coarser mesh of k-points may change the gradient by up to a quarter, or by 0.04 × 10²¹ V/m² where it is small.", "Where the asymmetry is near 1, Vzz's sign and axis say little."]}, "run_times": {"this_property": ["r²SCAN+rVV10 single point with electric field gradients (16 atoms, 500 k-points, spin-polarised): 3.2 min on 16 vCPUs (Intel Xeon).", "r²SCAN+rVV10 single point with electric field gradients on a coarser k-mesh as a check (16 atoms, 6×6×6 k-mesh, spin-polarised): 93 s on 16 vCPUs (Intel Xeon).", "r²SCAN+rVV10 single point (16 atoms, 6×6×6 k-mesh, spin-polarised): 2.9 min on 16 vCPUs (AMD EPYC).", "Together these used 2.0 vCPU-hours."]}}